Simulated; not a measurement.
{"formula": "Mg6Ga5Al", "space_group": "Immm", "property": "Bader charges", "method": {"name": "r²SCAN, with Bader's analysis of the density", "program": "our DFT code", "known_error": "In our tests on over 100 crystals, our DFT code's and VASP's mean charges of an element differed by 0.01 e in the median, and by about 0.3 e at most, in perchlorates, where our DFT code's match a calculation with all the electrons."}, "notes": ["Sites are numbered by element in the order of the structure's list, and are given only where an element's atoms differ by 0.05 e or more.", "A Bader charge is not an oxidation state: in a salt it's usually smaller, and in an alloy it also counts how the atoms share the space.", "Our own script averages the atoms' charges, and gives any maximum of the density on a bond between two like atoms of a non-metal or metalloid to those atoms.", "Electrons between the atoms, as in an electride, count as an atom's unless the density has a maximum there."], "structure": {"cell": {"a": 4.23, "b": 8.174, "c": 12.817}, "sites": [["Mg", "4g", 0, 0.2365, 0], ["Mg", "8l", 0, 0.2571, 0.3324], ["Ga", "2b", 0, 0.5, 0.5], ["Ga", "4i", 0, 0, 0.1741], ["Ga", "4j", 0.5, 0, 0.3457], ["Al", "2c", 0.5, 0.5, 0]], "relaxed_in": "r²SCAN", "starting_structure": "a calculated one from the Alexandria database"}, "values": {"mean_charges_e": {"Mg": 1.52, "Ga": -1.63, "Al": -0.93}, "charges_of_unlike_sites_e": {"Ga1": -1.71, "Ga2": -1.64, "Ga3": -1.58}, "mean_basin_volumes_Å3": {"Mg": 6.7, "Ga": 30.8, "Al": 27.2}}, "ground_state": {"method": "r²SCAN", "program": "our DFT code", "energy_above_hull_meV_per_atom": 50, "magnetic_order": "none"}, "run_times": {"this_property": ["Our DFT code, r²SCAN single point with Bader charges (12 atoms, 400 k-points): 30 s on 4 vCPUs (AMD EPYC)."]}}